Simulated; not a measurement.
{"material": "amorphous Sc₀.₉Al₀.₁O₁.₅ on monolayer WSe₂", "family": "amorphous insulators on monolayer channels", "design": {"channel": "WSe2", "host": "Sc", "guest": "Al", "share": 0.1, "nitrogen": 0}, "what": "one periodic stack of amorphous Sc₀.₉Al₀.₁O₁.₅ and monolayer WSe₂, with two interfaces", "formula": "Al5Sc45W12H8O79Se24", "method": "A stack is periodic, with one perfect trigonal prismatic sheet of 12 formula units between the two faces of a film of the insulator. The film was melted and quenched alone by the learned potential PET-MAD, with every mass set to 25 u, and four hydrogens on each face, which extra anions balance (two H₂O in an oxide). Restraints kept it within 21 Å, the anions apart, and each hydrogen on an anion near its face. That potential, with D3's dispersion, laid the sheet on the film and set the stack's height. Then r²SCAN+rVV10 relaxed its atoms for up to about eight steps at Γ, and r²SCAN at one other k-point lined up the sheet and the film's middle by the potentials at their atoms. The insulator's edges are medians over 6 cells of the glass alone, which PET-MAD quenched and r²SCAN relaxed. They are from PBE0 with 1/ε∞ of exact exchange, in one snapshot of PET-MAD's zero-point and 300 K vibrations. The sheet is cut from the 2H crystal, as r²SCAN+rVV10 relaxes that. Its edges are the free sheet's in HSE06, each moved as spin–orbit coupling moves r²SCAN's. The code is our DFT code, but for the crystal, the spin–orbit shifts and the glass's ε∞, which are VASP's.", "check_against_measurements": {"summary": "This method failed its check, against 20 barriers for holes by photoemission on MoS₂ and WS₂ of one or more layers. A change of insulator was 1.31 eV off (root mean square), where 0.5 was allowed and predicting no change gives 1.28. The values were 1.0 eV off, and the worst, one each of TiO₂ and ZnO, 2.5 eV. Three changes of channel on silica were 0.95 eV off, against 0.57. Six conduction edges by internal photoemission were from 0.4 eV too low to 1.4 eV too high. These figures are from before hydrogen was tethered to the anions in the melt. The channel's gap, which the barrier for electrons subtracts, is unchecked, as are the density, the permittivity and the bonds.", "properties": {}}, "caveats": ["The barriers rest on the dipoles of the film's faces, which the potential and the assumed amount of hydrogen set, and the standard errors leave that out. The potential feels no long-range field, and nothing keeps a film unpolarised. So a stack's barriers are for the film's middle, between faces whose own can differ by 2 eV. An insulator that is grown on a sheet may meet it quite differently, and its screening of the sheet's gap isn't included.", "A stack has a gap if r²SCAN gives it over 0.3 eV at its one k-point. The others are averaged in, and the mean is unsound if they are the majority.", "By our own rule, a cell is partly crystallised if its cations' strongest Bragg peak is over half a perfect crystal's. Glassy ones have 0.15 to 0.4 of it, and some lie between.", "The hybrid's gaps of these glasses can miss those of real films by about 2 eV either way. Silica's is 9.9 eV against a measured 8.9 (Afanas'ev and Stesmans, 2000).", "The quick quench leaves defects in some films, such as molecules of water, or silicon with under four anions."], "this_stack": {"electron_barrier_ev": 2.049, "hole_barrier_ev": 2.148, "r2scan_gap_at_one_k_point_ev": 2.269}, "mean_of_all_stacks": {"electron_barrier_ev": 2.127, "hole_barrier_ev": 2.07, "percent_with_a_gap": 100.0}, "partly_crystallised": false, "strongest_bragg_peak_of_the_cations": 0.189, "closest_pair_across_without_hydrogen": {"atoms": "Se–O", "angstrom": 2.91}, "hydrogens_on_no_anion": 0, "oxygens_with_two_or_more_hydrogens": 0, "quench_ps": 14.4, "structure_from_learned_potential": {"lattice_angstrom": [[11.424, 0.0, 0.0], [-5.712, 9.894, 0.0], [0.0, 0.0, 22.637]], "sites_fractional": [["W", 0.2088, 0.712, 0.0632], ["Se", 0.8762, 0.3785, 0.9923], ["Se", 0.8756, 0.3786, 0.1383], ["W", 0.3727, 0.0436, 0.0651], ["Se", 0.0403, 0.7119, 0.991], ["Se", 0.041, 0.7109, 0.137], ["W", 0.2078, 0.2104, 0.0655], ["Se", 0.8741, 0.8785, 0.991], ["Se", 0.8746, 0.878, 0.1388], ["W", 0.3758, 0.547, 0.0648], ["Se", 0.0423, 0.2118, 0.9916], ["Se", 0.0424, 0.2127, 0.1382], ["W", 0.5393, 0.8758, 0.0644], ["Se", 0.2089, 0.5446, 0.9902], ["Se", 0.2097, 0.5478, 0.1369], ["W", 0.5423, 0.3794, 0.0663], ["Se", 0.2076, 0.045, 0.9911], ["Se", 0.2065, 0.0435, 0.1389], ["W", 0.7078, 0.7115, 0.065], ["Se", 0.3757, 0.3787, 0.9937], ["Se", 0.374, 0.3791, 0.139], ["W", 0.8756, 0.0443, 0.0651], ["Se", 0.5418, 0.7113, 0.9907], ["Se", 0.5415, 0.7118, 0.1388], ["W", 0.7073, 0.2121, 0.0654], ["Se", 0.3748, 0.879, 0.9902], ["Se", 0.3732, 0.8766, 0.1378], ["W", 0.8732, 0.5447, 0.0647], ["Se", 0.5391, 0.2118, 0.9931], ["Se", 0.5404, 0.2106, 0.1391], ["W", 0.0407, 0.879, 0.0645], ["Se", 0.7068, 0.5442, 0.9914], ["Se", 0.7089, 0.5459, 0.1392], ["W", 0.0435, 0.3796, 0.0649], ["Se", 0.708, 0.0448, 0.9924], ["Se", 0.7056, 0.0428, 0.1368], ["O", 0.5099, 0.2686, 0.7266], ["Sc", 0.4055, 0.7011, 0.5778], ["O", 0.4864, 0.6227, 0.5282], ["O", 0.7728, 0.853, 0.3324], ["Sc", 0.5424, 0.5309, 0.5955], ["O", 0.4262, 0.3588, 0.5392], ["Sc", 0.7144, 0.6497, 0.8008], ["Sc", 0.4618, 0.6414, 0.7102], ["O", 0.0653, 0.8607, 0.3582], ["O", 0.3385, 0.5064, 0.7731], ["Sc", 0.032, 0.1255, 0.5894], ["Sc", 0.0274, 0.4526, 0.397], ["Sc", 0.5826, 0.7966, 0.3286], ["Sc", 0.022, 0.7486, 0.812], ["O", 0.1731, 0.1247, 0.6415], ["O", 0.3874, 0.1224, 0.8443], ["Sc", 0.8508, 0.2251, 0.7188], ["Sc", 0.6612, 0.9817, 0.6162], ["Sc", 0.1168, 0.3053, 0.7982], ["O", 0.2735, 0.1596, 0.4271], ["Sc", 0.1769, 0.0929, 0.3454], ["Sc", 0.607, 0.9308, 0.7748], ["O", 0.575, 0.9702, 0.3169], ["O", 0.1468, 0.3827, 0.453], ["O", 0.7628, 0.8333, 0.4722], ["Sc", 0.7645, 0.4531, 0.3507], ["O", 0.7141, 0.9589, 0.8514], ["O", 0.1159, 0.5979, 0.4605], ["O", 0.5834, 0.407, 0.3047], ["O", 0.6745, 0.23, 0.3572], ["O", 0.7358, 0.0146, 0.7065], ["O", 0.9128, 0.5601, 0.8571], ["Sc", 0.9596, 0.6703, 0.6709], ["Sc", 0.2188, 0.9944, 0.6001], ["Sc", 0.2966, 0.3254, 0.469], ["O", 0.2605, 0.6238, 0.6964], ["O", 0.1094, 0.1702, 0.5068], ["Sc", 0.6911, 0.4445, 0.7102], ["O", 0.9041, 0.202, 0.8031], ["O", 0.7733, 0.3341, 0.7652], ["O", 0.5322, 0.7732, 0.4189], ["Sc", 0.1339, 0.7222, 0.5284], ["O", 0.1973, 0.5851, 0.5807], ["Sc", 0.272, 0.7974, 0.6761], ["O", 0.2434, 0.9381, 0.5167], ["Al", 0.2353, 0.138, 0.8387], ["O", 0.0952, 0.458, 0.8307], ["Sc", 0.0681, 0.2674, 0.2821], ["O", 0.3173, 0.847, 0.3816], ["O", 0.6628, 0.3114, 0.5187], ["O", 0.7587, 0.0631, 0.4212], ["O", 0.442, 0.9013, 0.6229], ["O", 0.3133, 0.0334, 0.3163], ["O", 0.2971, 0.9888, 0.6981], ["O", 0.2, 0.574, 0.3538], ["O", 0.1545, 0.9618, 0.8038], ["Sc", 0.8902, 0.3677, 0.8366], ["Sc", 0.7639, 0.1216, 0.3336], ["Al", 0.6635, 0.912, 0.4617], ["Sc", 0.312, 0.6938, 0.4229], ["O", 0.9713, 0.7609, 0.4867], ["Sc", 0.3278, 0.9438, 0.7989], ["O", 0.0401, 0.3088, 0.5949], ["O", 0.0735, 0.1237, 0.8542], ["O", 0.131, 0.7883, 0.6176], ["O", 0.7033, 0.6002, 0.5291], ["O", 0.6154, 0.9567, 0.5286], ["O", 0.7523, 0.6035, 0.4029], ["Al", 0.1115, 0.5638, 0.2881], ["O", 0.8661, 0.4734, 0.6658], ["Sc", 0.978, 0.1785, 0.4427], ["Sc", 0.5018, 0.1201, 0.6776], ["Sc", 0.7823, 0.8521, 0.6837], ["O", 0.3436, 0.7782, 0.508], ["O", 0.8385, 0.4255, 0.4258], ["O", 0.9511, 0.5131, 0.3207], ["Sc", 0.7903, 0.3655, 0.5931], ["Sc", 0.1779, 0.449, 0.6499], ["Sc", 0.9027, 0.9809, 0.8222], ["O", 0.3246, 0.3218, 0.8565], ["O", 0.0416, 0.0686, 0.2781], ["O", 0.6991, 0.1813, 0.6403], ["O", 0.651, 0.7718, 0.7609], ["O", 0.6219, 0.3924, 0.6197], ["Sc", 0.4286, 0.4485, 0.3285], ["Al", 0.5215, 0.2865, 0.5597], ["Sc", 0.063, 0.4307, 0.5251], ["O", 0.5844, 0.7711, 0.6392], ["Sc", 0.1211, 0.001, 0.4744], ["O", 0.5639, 0.5313, 0.7073], ["O", 0.4742, 0.6199, 0.2959], ["O", 0.8388, 0.7373, 0.6351], ["O", 0.1101, 0.4391, 0.2462], ["O", 0.0434, 0.9568, 0.5595], ["O", 0.1777, 0.743, 0.2701], ["O", 0.5379, 0.0668, 0.7657], ["Al", 0.2052, 0.858, 0.332], ["O", 0.8427, 0.6406, 0.7466], ["O", 0.836, 0.9721, 0.603], ["O", 0.0549, 0.3225, 0.7144], ["O", 0.4306, 0.1219, 0.5884], ["O", 0.9394, 0.5237, 0.5472], ["O", 0.6042, 0.4444, 0.8122], ["Sc", 0.4741, 0.0463, 0.3629], ["Sc", 0.2251, 0.6301, 0.7883], ["O", 0.7046, 0.2359, 0.8755], ["O", 0.2447, 0.2885, 0.3165], ["Sc", 0.5779, 0.2419, 0.8105], ["O", 0.5158, 0.0766, 0.4493], ["Sc", 0.8519, 0.8076, 0.5505], ["Sc", 0.8332, 0.5621, 0.4823], ["O", 0.8605, 0.1644, 0.2558], ["O", 0.375, 0.5184, 0.6334], ["Sc", 0.4402, 0.9778, 0.5238], ["O", 0.4422, 0.4717, 0.416], ["O", 0.0047, 0.0238, 0.4098], ["O", 0.9478, 0.9641, 0.7352], ["O", 0.8728, 0.7963, 0.8435], ["O", 0.4075, 0.8068, 0.7653], ["O", 0.1072, 0.7194, 0.736], ["O", 0.9689, 0.2613, 0.3608], ["O", 0.2386, 0.2163, 0.7641], ["Sc", 0.4252, 0.3887, 0.769], ["Sc", 0.1468, 0.0463, 0.7218], ["Sc", 0.7174, 0.2249, 0.4528], ["Sc", 0.8805, 0.8207, 0.3898], ["O", 0.8905, 0.2644, 0.4949], ["Sc", 0.5962, 0.627, 0.4592], ["O", 0.2066, 0.7681, 0.8408], ["H", 0.2287, 0.7836, 0.2344], ["H", 0.951, 0.9913, 0.2805], ["H", 0.8208, 0.1104, 0.2211], ["H", 0.5552, 0.3327, 0.2775], ["H", 0.9358, 0.5834, 0.8981], ["H", 0.6734, 0.2212, 0.9157], ["H", 0.3647, 0.3607, 0.8941], ["H", 0.7314, 0.042, 0.8704]]}, "structure_after_r2scan": {"lattice_angstrom": [[11.424, 0.0, 0.0], [-5.712, 9.894, 0.0], [0.0, 0.0, 22.637]], "sites_fractional": [["W", 0.2153, 0.7557, 0.0633], ["Se", 0.8833, 0.421, 0.9921], ["Se", 0.8822, 0.4217, 0.1388], ["W", 0.3801, 0.0874, 0.0645], ["Se", 0.0476, 0.7558, 0.9901], ["Se", 0.0482, 0.7562, 0.137], ["W", 0.2149, 0.2546, 0.0644], ["Se", 0.8808, 0.9221, 0.9899], ["Se", 0.8812, 0.9216, 0.1383], ["W", 0.3814, 0.5902, 0.0651], ["Se", 0.0486, 0.2557, 0.9905], ["Se", 0.0488, 0.2543, 0.1378], ["W", 0.546, 0.92, 0.0639], ["Se", 0.2151, 0.5884, 0.9901], ["Se", 0.2155, 0.5911, 0.1382], ["W", 0.5488, 0.4233, 0.0658], ["Se", 0.2148, 0.0886, 0.9901], ["Se", 0.2142, 0.088, 0.1384], ["W", 0.7147, 0.7554, 0.0643], ["Se", 0.3827, 0.424, 0.9925], ["Se", 0.3804, 0.4223, 0.1392], ["W", 0.8817, 0.0881, 0.0644], ["Se", 0.5475, 0.7542, 0.9903], ["Se", 0.5485, 0.756, 0.1387], ["W", 0.7141, 0.255, 0.065], ["Se", 0.3813, 0.9224, 0.9895], ["Se", 0.3806, 0.921, 0.1381], ["W", 0.8809, 0.5882, 0.0644], ["Se", 0.5457, 0.2561, 0.9921], ["Se", 0.5471, 0.2544, 0.1389], ["W", 0.0477, 0.923, 0.0639], ["Se", 0.7141, 0.588, 0.9907], ["Se", 0.7159, 0.5898, 0.139], ["W", 0.0502, 0.4226, 0.0652], ["Se", 0.7144, 0.0867, 0.9916], ["Se", 0.7117, 0.0864, 0.1373], ["O", 0.5087, 0.2588, 0.7274], ["Sc", 0.4059, 0.691, 0.5772], ["O", 0.4873, 0.6122, 0.5278], ["O", 0.7725, 0.856, 0.333], ["Sc", 0.5414, 0.5194, 0.5936], ["O", 0.4258, 0.3474, 0.5388], ["Sc", 0.7074, 0.6372, 0.7985], ["Sc", 0.4614, 0.6316, 0.7109], ["O", 0.0642, 0.8521, 0.3586], ["O", 0.3369, 0.4949, 0.7731], ["Sc", 0.0316, 0.1139, 0.589], ["Sc", 0.0265, 0.4419, 0.3962], ["Sc", 0.579, 0.7846, 0.3273], ["Sc", 0.0221, 0.7372, 0.8137], ["O", 0.1706, 0.1115, 0.6422], ["O", 0.3849, 0.1118, 0.8443], ["Sc", 0.8466, 0.2147, 0.7194], ["Sc", 0.6591, 0.9701, 0.6163], ["Sc", 0.1115, 0.2921, 0.7971], ["O", 0.2735, 0.1463, 0.4269], ["Sc", 0.1761, 0.0819, 0.3453], ["Sc", 0.6071, 0.9214, 0.7755], ["O", 0.5737, 0.9584, 0.317], ["O", 0.1456, 0.3718, 0.4527], ["O", 0.7625, 0.8224, 0.4708], ["Sc", 0.7618, 0.4376, 0.3499], ["O", 0.7138, 0.9467, 0.8529], ["O", 0.1138, 0.5867, 0.4601], ["O", 0.578, 0.3864, 0.3056], ["O", 0.6754, 0.2166, 0.357], ["O", 0.7337, 0.0037, 0.7065], ["O", 0.9262, 0.5532, 0.8606], ["Sc", 0.9586, 0.6603, 0.6716], ["Sc", 0.2171, 0.9823, 0.6005], ["Sc", 0.2955, 0.312, 0.4684], ["O", 0.2584, 0.6112, 0.6964], ["O", 0.109, 0.1576, 0.5061], ["Sc", 0.6913, 0.4343, 0.711], ["O", 0.8998, 0.1916, 0.8032], ["O", 0.7716, 0.3255, 0.7657], ["O", 0.5308, 0.7605, 0.418], ["Sc", 0.1333, 0.7103, 0.529], ["O", 0.197, 0.5747, 0.5807], ["Sc", 0.2721, 0.7857, 0.6765], ["O", 0.2424, 0.926, 0.5172], ["Al", 0.2332, 0.1275, 0.8393], ["O", 0.0935, 0.4471, 0.8282], ["Sc", 0.0685, 0.2577, 0.2822], ["O", 0.3158, 0.8361, 0.3812], ["O", 0.6595, 0.2955, 0.5196], ["O", 0.7586, 0.0524, 0.4218], ["O", 0.4401, 0.889, 0.6221], ["O", 0.312, 0.0227, 0.3158], ["O", 0.2966, 0.977, 0.7], ["O", 0.1989, 0.5646, 0.353], ["O", 0.1509, 0.9503, 0.8049], ["Sc", 0.8909, 0.3592, 0.8367], ["Sc", 0.7641, 0.1055, 0.3332], ["Al", 0.6618, 0.8998, 0.461], ["Sc", 0.3106, 0.6837, 0.4229], ["O", 0.9717, 0.7523, 0.4862], ["Sc", 0.3266, 0.9344, 0.798], ["O", 0.0443, 0.2988, 0.5935], ["O", 0.0712, 0.1128, 0.8548], ["O", 0.1302, 0.7773, 0.6182], ["O", 0.7035, 0.5892, 0.528], ["O", 0.6125, 0.9417, 0.5284], ["O", 0.7515, 0.5943, 0.4018], ["Al", 0.11, 0.5523, 0.2874], ["O", 0.8641, 0.4633, 0.6656], ["Sc", 0.9776, 0.1679, 0.4426], ["Sc", 0.5009, 0.11, 0.6789], ["Sc", 0.7815, 0.8427, 0.6835], ["O", 0.3421, 0.7668, 0.5075], ["O", 0.8369, 0.414, 0.4253], ["O", 0.9473, 0.4962, 0.3195], ["Sc", 0.7883, 0.3552, 0.5927], ["Sc", 0.1782, 0.4377, 0.6495], ["Sc", 0.9012, 0.9642, 0.8246], ["O", 0.3249, 0.31, 0.8577], ["O", 0.042, 0.0581, 0.2771], ["O", 0.6976, 0.1714, 0.6413], ["O", 0.6495, 0.7644, 0.7605], ["O", 0.6199, 0.3827, 0.6197], ["Sc", 0.428, 0.4348, 0.3283], ["Al", 0.5194, 0.274, 0.5603], ["Sc", 0.062, 0.4198, 0.5245], ["O", 0.5832, 0.7604, 0.6391], ["Sc", 0.1197, 0.9872, 0.4742], ["O", 0.5673, 0.5249, 0.7121], ["O", 0.4795, 0.6065, 0.295], ["O", 0.8376, 0.7265, 0.6349], ["O", 0.1111, 0.4293, 0.245], ["O", 0.0419, 0.9451, 0.5595], ["O", 0.1733, 0.7312, 0.2709], ["O", 0.5391, 0.0584, 0.7667], ["Al", 0.2037, 0.8479, 0.3323], ["O", 0.8414, 0.629, 0.747], ["O", 0.8343, 0.9604, 0.6029], ["O", 0.0507, 0.3088, 0.7132], ["O", 0.4287, 0.1104, 0.5896], ["O", 0.9384, 0.5132, 0.5467], ["O", 0.6035, 0.4325, 0.8139], ["Sc", 0.4738, 0.0358, 0.362], ["Sc", 0.2253, 0.6209, 0.788], ["O", 0.7073, 0.2403, 0.8785], ["O", 0.2428, 0.2778, 0.3174], ["Sc", 0.5764, 0.2324, 0.8122], ["O", 0.5161, 0.063, 0.4487], ["Sc", 0.8503, 0.7965, 0.5503], ["Sc", 0.8347, 0.5544, 0.4807], ["O", 0.8615, 0.1443, 0.2544], ["O", 0.3764, 0.5074, 0.634], ["Sc", 0.4394, 0.9672, 0.5237], ["O", 0.4402, 0.4595, 0.4158], ["O", 0.0046, 0.0142, 0.4096], ["O", 0.9451, 0.9506, 0.737], ["O", 0.8675, 0.7783, 0.8442], ["O", 0.4076, 0.7972, 0.7626], ["O", 0.107, 0.7093, 0.7368], ["O", 0.9685, 0.2503, 0.3605], ["O", 0.2356, 0.2047, 0.7646], ["Sc", 0.4231, 0.3764, 0.77], ["Sc", 0.1439, 0.0335, 0.7226], ["Sc", 0.7165, 0.2129, 0.4523], ["Sc", 0.8773, 0.8133, 0.3889], ["O", 0.8894, 0.2535, 0.4953], ["Sc", 0.5954, 0.6151, 0.4578], ["O", 0.211, 0.7604, 0.8403], ["H", 0.1497, 0.7562, 0.2337], ["H", 0.9508, 0.9824, 0.281], ["H", 0.8397, 0.0689, 0.2288], ["H", 0.5457, 0.307, 0.2811], ["H", 0.8716, 0.5582, 0.8917], ["H", 0.6824, 0.236, 0.9193], ["H", 0.3735, 0.3505, 0.8935], ["H", 0.7318, 0.0296, 0.8726]]}, "definitions": "The barrier for holes is the channel's valence edge less the insulator's, and that for electrons is the insulator's conduction edge less the channel's. By our own rule, the glass's valence edge passes over one filled level for every 20 anions, which in oxides usually puts it 0.2 to 0.7 eV under the highest, and with nitrogen can put it further. Its conduction edge passes over up to as many empty levels that are spread over fewer than ten atoms.", "run_times": ["r²SCAN and HSE06 on the channel in our DFT code, 2 runs (3 to 12 atoms): 24 to 45 s each on 16 vCPUs (AMD EPYC, Intel Xeon).", "melt, quench and vibrations of the glass with PET-MAD, 6 runs (105 atoms): 1,690 to 1,758 s each on 4 vCPUs (AMD EPYC).", "r²SCAN relaxation of the glass in our DFT code, 6 runs (105 atoms): 90 to 302 s each on 16 vCPUs (AMD EPYC, Intel Xeon).", "levels of the glass in our DFT code, once with HSE06 and twice with dielectric-dependent PBE0, 6 runs (105 atoms): 228 to 776 s each on 16 vCPUs (AMD EPYC, Intel Xeon).", "melt and quench of the film with PET-MAD, 16 runs (137 atoms): 1,445 to 3,512 s each on 4 vCPUs (AMD EPYC).", "relaxation of the sheet on the film with PET-MAD and D3, 16 runs (173 atoms): 386 to 1,202 s each on 4 vCPUs (AMD EPYC).", "r²SCAN+rVV10 relaxation of the stack in our DFT code, 16 runs (173 atoms): 85 to 208 s each on 16 vCPUs (AMD EPYC, Intel Xeon)."]}